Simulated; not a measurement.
{"formula": "ZnNiMnF6", "space_group": "P-31c", "property": "band gap", "method": {"name": "HSE06, without phonons or spin–orbit coupling", "program": "dft", "known_error": "In our tests on 44 magnetic insulators of 3d metals, HSE06 missed the measured gap, mostly an edge of absorption, by 0.7 eV on average, and was usually too wide."}, "notes": ["Excitations within a partly filled d shell can absorb light far below this gap.", "The remaining notes are on the crystal's structure and ground state.", "r²SCAN+U can choose the wrong magnetic order, or give one to a crystal that really has none."], "structure": {"cell": {"a": 5.171, "c": 9.19}, "sites": [["Zn", "2c", "1/3", "2/3", 0.25], ["Ni", "2d", "2/3", "1/3", 0.25], ["Mn", "2b", 0, 0, 0], ["F", "12i", 0.003, 0.3434, 0.632]], "relaxed_in": "r²SCAN+U (U = 2.4 eV on Ni and 1.7 eV on Mn)", "starting_structure": "a calculated one from the Alexandria database"}, "values": {"band_gap_eV": 4.74, "gap_type": "direct", "valence_top_at": "Γ", "conduction_bottom_at": "Γ", "least_direct_gap_eV": 4.74, "sizes_of_the_largest_moments_within_atomic_spheres_μB": {"Mn": 4.32, "Ni": 1.75}}, "ground_state": {"method": "r²SCAN+U", "program": "dft", "energy_above_hull_meV_per_atom": 10, "band_gap_eV": 3.48, "magnetic_order": "ferrimagnetic"}, "notes_on_the_results": {"notes": ["Both edges belong to the majority spin."]}, "run_times": {"this_property": ["HSE06 single point with band energies (18 atoms, 32 k-points, bands at 1 k-point, spin-polarised): 26 s on 16 vCPUs (AMD EPYC)."]}}